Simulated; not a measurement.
{"formula": "V2FePd5", "space_group": "Pbam", "property": "Bader charges", "method": {"name": "r²SCAN, with Bader's analysis of the density", "program": "our DFT code", "known_error": "In our tests on over 100 crystals, our DFT code's and VASP's mean charges of an element differed by 0.01 e in the median, and by about 0.3 e at most, in perchlorates, where our DFT code's match a calculation with all the electrons."}, "notes": ["Sites are numbered by element in the order of the structure's list, and are given only where an element's atoms differ by 0.05 e or more.", "A Bader charge is not an oxidation state: in a salt it's usually smaller, and in an alloy it also counts how the atoms share the space.", "Our own script averages the atoms' charges, and gives any maximum of the density on a bond between two like atoms of a non-metal or metalloid to those atoms.", "Electrons between the atoms, as in an electride, count as an atom's unless the density has a maximum there.", "The remaining notes are on the crystal's structure and ground state.", "r²SCAN puts the magnetic metals Cr, Fe and Co too low in energy beside many of their compounds, so one that has been made can seem unstable, most of all where that element is among its competing phases.", "r²SCAN can give a metal moments that are too large, or that the real one lacks, and can choose the wrong order."], "values": {"mean_charges_e": {"V": 1.17, "Fe": 0.43, "Pd": -0.55}, "charges_of_unlike_sites_e": {"Pd1": -0.57, "Pd2": -0.58, "Pd3": -0.51}, "mean_basin_volumes_Å3": {"V": 10.3, "Fe": 11.7, "Pd": 16.5}}, "structure": {"cell": {"a": 5.463, "b": 10.937, "c": 3.836}, "sites": [["V", "4g", 0.2469, 0.125, 0], ["Fe", "2b", 0, 0, 0.5], ["Pd", "2d", 0, 0.5, 0.5], ["Pd", "4g", 0.2409, 0.8807, 0], ["Pd", "4h", 0.009, 0.2459, 0.5]], "relaxed_in": "r²SCAN", "starting_structure": "a calculated one from the Alexandria database"}, "ground_state": {"method": "r²SCAN", "program": "our DFT code", "energy_above_hull_meV_per_atom": 9, "magnetic_order": "ferrimagnetic"}, "run_times": {"this_property": ["Our DFT code, r²SCAN single point with Bader charges (16 atoms, 420 k-points, spin-polarised): 2.4 min on 16 vCPUs (Intel Xeon)."]}}